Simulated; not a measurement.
{"formula": "HfNi3", "space_group": "P6_3/mmc", "property": "orbital make-up of the electronic states", "method": {"name": "r²SCAN, with Löwdin's projections of the states", "program": "our DFT code", "known_error": "In our tests on 61 crystals, our DFT code and VASP agreed within 0.05 eV on a centre and 1 point on a share nine times in ten, but another choice of orbitals often changes a share by 10 to 60% of itself, and typically moves a centre by 0.1 eV, or by 0.3 for an early metal's d and 0.7 for a metal's p."}, "notes": ["Our DFT code projects the states on free atoms' orbitals, made orthogonal by Löwdin's method, and our own script averages over energy, so counts and shares are approximate.", "A shell's centre is the mean energy of the middle 80% of its filled states, over all its element's atoms, and its marks are the means around their 10% and 90% points. Its count includes its share of the bonds, so a formally empty shell has one too.", "Energies are from the Fermi level, and states are counted down to −12 eV, or −17 for Hf 5d. A shell may have gaps between its marks, so its centre is a mean and needn't be a level. Weight in a distant band can pull a mark far out, and the centre too.", "Densities of states are of both spins, and are converged to about 5%, except beside narrow peaks and in dips. Those at the Fermi level are averaged over about 0.1 eV, so beside a steep edge they take in its tail.", "The rest of the states lies in shells that aren't named, such as most elements' outer s, or in no orbital, as between the atoms. Most metals' empty p shells aren't projected on, so their neighbours' counts and shares take in part of that weight.", "These states are calculated without spin–orbit coupling, which would split Hf 5d.", "The remaining notes are on the crystal's structure and ground state.", "A crystal with this formula and space group has been made, but this one began from another, predicted structure, and needn't have the same arrangement of atoms."], "structure": {"cell": {"a": 5.234, "c": 4.244}, "sites": [["Hf", "2c", "1/3", "2/3", 0.25], ["Ni", "6h", 0.8438, 0.6876, 0.25]], "relaxed_in": "r²SCAN", "starting_structure": "a calculated one from the Materials Project"}, "values": {"filled_shells": {"Hf 5d": {"electrons_per_atom": 3.3, "centre_eV": -3.18, "lower_mark_eV": -5.1, "upper_mark_eV": -1.1}, "Ni 3d": {"electrons_per_atom": 8.8, "centre_eV": -2.21, "lower_mark_eV": -3.9, "upper_mark_eV": -1.0}}, "states_at_the_fermi_level_per_eV_per_atom": 0.27, "mean_states_per_eV_per_atom_in_ranges_from_the_fermi_level": {"−1.5 to 0 eV": 1.38, "−0.3 to 0 eV": 0.11, "0 to 0.3 eV": 0.37, "0 to 1.5 eV": 0.61}, "shares_at_the_fermi_level_percent": {"Ni 3d": 66, "Hf 5d": 10, "the rest": 24}, "states_at_the_fermi_level_per_eV_per_atom_of_its_element": {"Hf 5d": 0.11, "Ni 3d": 0.24}}, "ground_state": {"method": "r²SCAN", "program": "our DFT code", "energy_above_hull_meV_per_atom": 11, "magnetic_order": "none"}, "notes_on_the_results": {"notes": ["Within 1.5 eV of the Fermi level the density of states, per eV and atom and averaged over about 0.1 eV, is highest (3.16) at −1.40 eV. Within 1.5 eV of the Fermi level it is lowest (0.080) at −0.20 eV.", "The remaining notes are on the crystal's structure and ground state.", "The crystal lies 11 meV per atom above another structure of this formula, in space group P6_3/mmc too but with its atoms arranged differently."]}, "run_times": {"this_property": ["Our DFT code, r²SCAN single point with density of states (8 atoms, 576 k-points, 3,600-point k-mesh for the density of states): 96 s on 4 vCPUs (Intel Xeon)."]}}